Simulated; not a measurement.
{"material": "amorphous SiO₂/largely crystalline HfO₂ with an oxide layer of 75% Ba and 25% Ge", "family": "dipole layers between amorphous silica and largely crystalline hafnia", "design": {"dopant": "Ba", "codopant": "Ge", "share": 25}, "added_cations_1e14_per_cm2": {"Ba": 5.44, "Ge": 1.81}, "method": "Learned potentials made this structure. NEP89 quenched the two films, and PET-MAD relaxed them, and then, with every mass set to 25 u, melted the middle of the stack at 5000 K, held it at 3200 K for 4.5 ps, cooled it to 1400 K in 9 ps and then to 100 K, and relaxed it. r²SCAN at 500 eV (PAW, Γ point, dipole correction) then relaxed it for up to 12 steps, towards 0.12 eV/Å. Atoms tagged 0 stayed where the potentials put them, and those tagged 2 moved as one body. The undoped stacks' and crystalline oxides' values were calculated beforehand in the DFT code, with the same PAW files. A threshold shift is the vacuum step of a blank, which is the same stack with a layer of HfO₂, less this stack's.", "check_against_measurements": "This method missed its check: for six elements, differences between mean shifts were 0.32 V off, where 0.25 was allowed and predicting no change gives 0.44. That supports a large change's direction, and not its size. The other quantities are unchecked. No measured shift was compared for Ba. No measured shift was compared for Ge.", "limits": "There is no silicon channel, gate metal or fixed charge, and the layer was put at the interface by hand. The potentials have no explicit long-range electrostatics. PET-MAD's energies favour large dipoles more than r²SCAN's do, so it probably exaggerates differences between layers. The slab's free faces can set its gap. The melt's height is fixed by an assumed volume for each oxide, which the added thickness mostly repeats.", "note": "This is one small glass. Its step scatters from glass to glass by 0.6 to 1.2 V, depending on the layer, so only the mean of many is a prediction. A state's shares are as the DFT code divides it among the atoms, and another division would give other shares.", "zero_of_the_shifts": "The blank only adds HfO₂ to HfO₂, which should shift nothing, yet its vacuum step lies 0.26 ± 0.05 V from that of the stack with no layer, for an unknown cause. So the zero of these shifts is unsure by about that much, and those from the blank were mostly more negative than the measured ones.", "threshold_shift_of_all_cells_V": {"mean": -1.152, "standard_error": 0.093, "cells": 126, "mean_from_the_stack_with_no_layer": -0.889}, "r2SCAN": {"vacuum_step_hafnia_less_silica_eV": -1.213, "slab_gap_eV": 4.405, "highest_filled_state_shares": {"O": 0.94, "Si": 0.04, "Hf": 0.0, "Ba": 0.02, "Ge": 0.0}, "lowest_empty_state_shares": {"O": 0.48, "Si": 0.01, "Hf": 0.46, "Ba": 0.03, "Ge": 0.02}, "threshold_shift_V": -0.405, "largest_force_left_eV_per_angstrom": 0.091, "dopants": {"Ba": {"effective_coordination_number": 5.39, "oxygen_bond_angstrom": 2.671, "share_of_its_oxygens_on_Si": 0.42, "share_of_its_oxygens_on_Hf": 0.58}, "Ge": {"effective_coordination_number": 3.9, "oxygen_bond_angstrom": 1.748, "share_of_its_oxygens_on_Si": 0.25, "share_of_its_oxygens_on_Hf": 0.62}}, "Si_O_Si_bridges": 44, "oxygens_on_one_Si": 8, "O_O_bonds": 0}, "structure_from_the_learned_potentials": {"cell_angstrom": [10.5, 10.5, 29.0], "elements": "O O O O Si O Si O O O O O Si O O Si Si Si O Si Si O O O Si O Si O O Si O O O Si O O O O O Si Si O O Si O O O O O Si Si O O O O O O Si Si O Si O O O Si Si O O Si O O Si O O Hf Hf O O O O O O O O O Hf Hf O Hf O Hf Hf Hf Hf O O Hf O Hf O O O O O O O O Hf Hf O Hf Hf Hf O O O Hf O O O O O O Hf O Hf O O O O O O Hf Hf O O O Hf O O O O Hf Hf O Ba Ba Ge Ba O O O O O O Ba Ge Ba O O Ba O", "tags": "101100001101111010111001000011101101111100010001011101000000111001010010112112121122211212111222212212111212222211222221211211111212212111122212111111111111111111", "positions_angstrom": [[5.337, 7.298, 10.064], [8.443, 6.073, 7.602], [5.391, 3.356, 13.353], [5.457, 9.896, 11.467], [9.724, 2.888, 8.083], [2.887, 0.908, 7.788], [4.263, 3.494, 6.755], [10.034, 6.24, 5.592], [0.724, 9.316, 9.9], [2.047, 9.314, 12.198], [4.219, 4.968, 6.089], [9.061, 6.181, 10.388], [3.228, 1.897, 9.076], [2.885, 4.096, 12.47], [0.684, 5.199, 11.454], [7.697, 0.242, 5.613], [0.528, 9.307, 11.51], [8.454, 5.959, 5.969], [6.749, 1.015, 13.315], [2.318, 5.34, 11.635], [3.779, 3.447, 13.677], [3.634, 6.554, 7.95], [2.22, 6.694, 5.786], [10.38, 7.854, 11.89], [1.938, 1.7, 6.701], [7.77, 4.581, 5.378], [6.352, 8.117, 5.872], [4.83, 7.526, 5.728], [7.538, 4.274, 9.535], [5.72, 0.456, 10.26], [6.542, 1.835, 10.292], [3.028, 2.708, 5.999], [8.9, 8.805, 8.792], [8.735, 5.315, 9.042], [8.655, 2.882, 6.896], [9.072, 2.189, 9.502], [7.108, 7.909, 12.076], [3.477, 4.217, 15.062], [10.171, 10.482, 12.105], [7.77, 2.855, 10.33], [7.491, 9.409, 8.256], [9.236, 10.458, 5.169], [0.541, 7.594, 7.687], [2.945, 8.023, 11.845], [6.641, 9.567, 5.14], [3.904, 3.24, 8.348], [10.012, 4.357, 8.718], [6.588, 9.909, 9.429], [6.643, 8.289, 7.455], [3.855, 6.79, 9.535], [6.963, 2.59, 13.333], [2.928, 7.952, 10.218], [7.672, 0.173, 7.247], [2.345, 6.69, 12.528], [0.144, 10.117, 7.454], [0.609, 8.67, 5.285], [5.844, 3.1, 6.584], [0.024, 8.908, 8.535], [0.727, 7.261, 6.086], [7.322, 1.73, 5.061], [9.949, 6.297, 11.758], [2.072, 2.274, 10.078], [3.261, 5.469, 10.319], [1.306, 0.767, 5.529], [0.179, 10.134, 5.824], [5.738, 8.218, 11.407], [0.671, 2.4, 7.502], [8.768, 5.348, 16.105], [3.73, 6.478, 6.353], [7.495, 7.1, 5.326], [4.282, 0.918, 9.822], [7.357, 3.101, 5.967], [7.765, 3.818, 18.008], [10.073, 10.191, 17.936], [7.479, 7.15, 23.511], [1.006, 3.77, 19.723], [2.613, 3.574, 18.357], [8.627, 1.9, 23.939], [0.883, 5.787, 15.241], [8.953, 3.651, 22.126], [10.194, 8.841, 20.375], [5.283, 0.212, 18.146], [3.377, 5.396, 23.937], [0.979, 3.647, 21.933], [0.94, 8.899, 23.892], [0.758, 10.481, 19.601], [1.812, 4.477, 16.385], [8.628, 8.898, 23.939], [6.621, 3.571, 19.735], [6.228, 3.652, 21.927], [5.648, 8.886, 17.329], [3.939, 1.856, 18.365], [0.924, 7.259, 19.825], [7.479, 3.65, 23.513], [3.383, 8.903, 23.936], [6.187, 8.901, 23.88], [4.819, 8.902, 22.406], [0.096, 1.971, 20.118], [10.071, 8.9, 22.417], [3.382, 1.9, 23.935], [5.29, 8.872, 20.352], [3.698, 3.65, 22.118], [4.994, 1.896, 20.219], [10.259, 7.137, 18.144], [1.938, 8.752, 19.114], [3.703, 7.15, 22.126], [2.916, 5.961, 17.108], [4.818, 1.902, 22.406], [7.482, 0.149, 23.512], [0.938, 1.901, 23.894], [10.07, 1.901, 22.418], [2.232, 3.648, 23.516], [6.396, 0.183, 19.886], [1.061, 2.659, 15.671], [8.951, 7.153, 22.121], [6.182, 5.401, 23.883], [2.232, 7.15, 23.517], [6.229, 7.148, 21.925], [0.981, 7.153, 21.932], [5.123, 5.477, 20.328], [3.702, 0.153, 22.119], [2.365, 0.932, 18.948], [3.713, 1.647, 16.368], [2.237, 0.15, 23.518], [4.423, 8.764, 15.924], [6.44, 7.148, 19.811], [9.6, 7.967, 15.521], [0.174, 4.204, 17.872], [3.057, 1.967, 13.748], [0.934, 5.404, 23.884], [5.078, 7.078, 18.284], [8.625, 5.403, 23.936], [4.816, 5.4, 22.408], [3.846, 5.361, 18.751], [6.186, 1.903, 23.88], [7.453, 9.125, 19.057], [10.21, 5.315, 20.192], [8.945, 5.42, 18.35], [7.555, 1.785, 19.712], [8.955, 0.15, 22.127], [0.981, 0.149, 21.937], [6.23, 0.149, 21.926], [8.843, 8.611, 17.504], [10.066, 5.403, 22.412], [7.327, 9.329, 16.331], [0.563, 2.352, 11.886], [6.23, 4.759, 15.948], [2.296, 1.472, 15.352], [8.34, 9.415, 13.585], [5.13, 3.746, 18.282], [9.336, 5.975, 13.25], [1.784, 10.395, 15.064], [2.244, 5.604, 19.911], [7.916, 3.079, 11.966], [7.671, 3.095, 14.675], [4.552, 10.291, 13.934], [9.716, 6.268, 15.003], [9.138, 2.089, 16.803], [7.623, 6.955, 17.948], [7.619, 5.404, 19.979], [1.875, 8.293, 16.411], [4.445, 7.984, 12.451]]}, "structure_after_r2SCAN": {"cell_angstrom": [10.5, 10.5, 29.0], "elements": "O O O O Si O Si O O O O O Si O O Si Si Si O Si Si O O O Si O Si O O Si O O O Si O O O O O Si Si O O Si O O O O O Si Si O O O O O O Si Si O Si O O O Si Si O O Si O O Si O O Hf Hf O O O O O O O O O Hf Hf O Hf O Hf Hf Hf Hf O O Hf O Hf O O O O O O O O Hf Hf O Hf Hf Hf O O O Hf O O O O O O Hf O Hf O O O O O O Hf Hf O O O Hf O O O O Hf Hf O Ba Ba Ge Ba O O O O O O Ba Ge Ba O O Ba O", "tags": "101100001101111010111001000011101101111100010001011101000000111001010010112112121122211212111222212212111212222211222221211211111212212111122212111111111111111111", "positions_angstrom": [[5.398, 7.312, 10.028], [8.443, 6.073, 7.602], [5.486, 3.242, 13.155], [5.489, 9.884, 11.439], [9.724, 2.888, 8.083], [2.887, 0.908, 7.788], [4.263, 3.494, 6.755], [10.034, 6.24, 5.592], [0.785, 9.31, 9.86], [2.111, 9.306, 12.161], [4.219, 4.968, 6.089], [9.096, 6.21, 10.328], [3.218, 1.904, 9.08], [2.94, 4.084, 12.413], [0.771, 5.228, 11.322], [7.697, 0.242, 5.613], [0.607, 9.321, 11.469], [8.454, 5.959, 5.969], [6.951, 0.967, 13.199], [2.393, 5.337, 11.582], [3.89, 3.35, 13.522], [3.634, 6.554, 7.95], [2.22, 6.694, 5.786], [10.448, 7.862, 11.834], [1.938, 1.7, 6.701], [7.77, 4.581, 5.378], [6.352, 8.117, 5.872], [4.83, 7.526, 5.728], [7.544, 4.273, 9.506], [5.718, 0.469, 10.247], [6.549, 1.843, 10.272], [3.028, 2.708, 5.999], [8.9, 8.819, 8.811], [8.737, 5.314, 9.022], [8.655, 2.882, 6.896], [9.076, 2.167, 9.464], [7.14, 7.87, 12.059], [3.663, 4.064, 14.946], [10.246, 10.503, 12.037], [7.79, 2.845, 10.279], [7.491, 9.409, 8.256], [9.236, 10.458, 5.169], [0.541, 7.594, 7.687], [3.006, 8.018, 11.816], [6.641, 9.567, 5.14], [3.904, 3.24, 8.348], [10.012, 4.357, 8.718], [6.566, 9.928, 9.395], [6.643, 8.289, 7.455], [3.92, 6.797, 9.516], [7.073, 2.551, 13.221], [2.986, 7.949, 10.192], [7.672, 0.173, 7.247], [2.406, 6.68, 12.49], [0.144, 10.117, 7.454], [0.609, 8.67, 5.285], [5.844, 3.1, 6.584], [0.024, 8.908, 8.535], [0.727, 7.261, 6.086], [7.322, 1.73, 5.061], [10.032, 6.306, 11.656], [2.054, 2.301, 10.06], [3.377, 5.468, 10.304], [1.306, 0.767, 5.529], [0.179, 10.134, 5.824], [5.782, 8.211, 11.384], [0.671, 2.4, 7.502], [8.977, 5.308, 15.923], [3.73, 6.478, 6.353], [7.495, 7.1, 5.326], [4.271, 0.943, 9.852], [7.357, 3.101, 5.967], [7.956, 3.812, 17.752], [10.332, 10.162, 17.687], [7.747, 7.08, 23.227], [1.246, 3.687, 19.464], [2.827, 3.489, 18.095], [8.895, 1.83, 23.655], [1.073, 5.71, 14.981], [9.221, 3.581, 21.842], [10.458, 8.762, 20.086], [5.528, 0.168, 17.86], [3.644, 5.326, 23.652], [1.247, 3.577, 21.649], [1.208, 8.829, 23.607], [1.012, 10.421, 19.353], [1.965, 4.412, 16.17], [8.896, 8.828, 23.655], [6.834, 3.513, 19.45], [6.495, 3.582, 21.642], [5.886, 8.804, 17.129], [4.167, 1.783, 18.091], [1.2, 7.192, 19.539], [7.747, 3.58, 23.228], [3.65, 8.834, 23.651], [6.454, 8.831, 23.596], [5.086, 8.832, 22.122], [0.313, 1.901, 19.864], [10.338, 8.83, 22.133], [3.65, 1.83, 23.651], [5.53, 8.792, 20.034], [3.966, 3.58, 21.834], [5.253, 1.846, 19.939], [10.519, 7.068, 17.871], [2.194, 8.694, 18.82], [3.971, 7.081, 21.842], [3.072, 5.904, 16.88], [5.086, 1.832, 22.121], [7.75, 0.079, 23.228], [1.206, 1.832, 23.61], [10.338, 1.831, 22.134], [2.5, 3.579, 23.232], [6.642, 0.14, 19.608], [1.168, 2.624, 15.41], [9.219, 7.083, 21.836], [6.45, 5.331, 23.599], [2.5, 7.08, 23.232], [6.497, 7.079, 21.64], [1.249, 7.083, 21.648], [5.365, 5.387, 20.04], [3.97, 0.083, 21.835], [2.645, 0.909, 18.843], [3.763, 1.422, 16.14], [2.504, 0.08, 23.233], [4.66, 8.671, 15.733], [6.68, 7.056, 19.548], [9.825, 7.92, 15.321], [0.382, 4.126, 17.63], [3.153, 1.879, 13.544], [1.202, 5.334, 23.6], [5.338, 6.942, 17.989], [8.892, 5.333, 23.651], [5.084, 5.33, 22.124], [4.07, 5.273, 18.471], [6.454, 1.833, 23.595], [7.722, 9.11, 18.818], [10.468, 5.251, 19.926], [9.184, 5.365, 18.128], [7.794, 1.733, 19.376], [9.223, 0.08, 21.842], [1.248, 0.079, 21.652], [6.498, 0.079, 21.642], [9.112, 8.576, 17.306], [10.334, 5.333, 22.127], [7.564, 9.259, 16.127], [0.578, 2.392, 11.913], [6.417, 4.879, 15.709], [2.337, 1.369, 15.118], [8.471, 9.363, 13.497], [5.34, 3.663, 17.979], [9.415, 5.922, 13.118], [1.736, 10.33, 14.812], [2.494, 5.525, 19.656], [8.018, 3.074, 11.89], [7.746, 3.084, 14.563], [4.773, 10.334, 13.893], [9.912, 6.226, 14.822], [9.257, 2.024, 16.606], [7.885, 6.926, 17.755], [7.865, 5.332, 19.756], [2.087, 8.224, 16.125], [4.499, 7.972, 12.43]]}, "run_times": ["melt and quench of 2 cells with the learned potential PET-MAD, 64 runs (162 atoms): 2,371 to 5,927 s each on 4 vCPUs (AMD EPYC, Intel Xeon).", "r²SCAN relaxation, 126 runs (162 atoms): 121 to 983 s each on 16 vCPUs (AMD EPYC, Intel Xeon).", "HSE06 single point, 4 runs (162 atoms): 377 to 1,024 s each on 16 vCPUs (AMD EPYC, Intel Xeon).", "r²SCAN relaxation (162 atoms): 635 s on 16 vCPUs (AMD EPYC)."]}